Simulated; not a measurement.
{"formula": "Sc2Rh3Ga", "space_group": "P-3m1", "property": "relaxed structure and formation energy", "method": {"name": "r²SCAN", "program": "dft", "known_error": "On alloys and other crystals with few anions or none in our tests, it missed measured formation enthalpies by 0.05 eV per atom and volumes by 1.5% on average. Its competing phases and elements may have used any of our builds. Put on one zero, their energies agreed within 0.13 meV per atom in nine of ten, but about one magnetic run in fifty ended in another state."}, "notes": ["A learned potential took the relaxation's first steps, and DFT finished it. No distortion of lower symmetry was looked for, except any that an order of spins or orbitals brings, so the crystal may be unstable against one.", "The hull is built from a list of measured and predicted phases of these elements, in the same method. Most of those were relaxed by a learned potential and then loosely by DFT, which in a few left the potential's cell as it was.", "In our tests the cohesive energies of 22 transition metals missed by 0.4 eV per atom on average, and a compound carries its elements' errors in proportion.", "The states at the Fermi level are averaged over about 0.1 eV.", "A label such as Sc1 counts that element's sites, in the structure's order.", "The formation energy is relative to hcp Sc (ferromagnetic in r²SCAN, unlike the real metal; the moments lower that metal by about 40 meV per Sc atom), fcc Rh and α-Ga.", "Our list of phases has no other structure of this formula, so none was compared."], "values": {"formation_energy_eV_per_atom": -1.035, "energy_above_hull_meV_per_atom": 15, "cohesive_energy_eV_per_atom": 5.57, "band_gap_eV": 0.0, "states_at_fermi_level_per_eV_per_atom": 0.15, "unenhanced_sommerfeld_coefficient_mJ_per_K2_per_mol_of_atoms": 0.35, "density_g_per_cm3": 8.44, "volume_Å3_per_atom": 15.37, "magnetic_order": "none", "dimensions_of_bonding": 3, "is_polar": false, "nearest_neighbours_Å": {"Sc–Rh": 2.63, "Rh–Ga": 2.65}, "neighbours": {"Sc1": "8 Rh (6 at 2.73 and 2 at 2.76 Å) and 6 Sc at 3.20 Å", "Sc2": "8 Rh (2 at 2.66 and 6 at 2.70 Å) and 6 Ga at 3.12 Å", "Sc3": "8 Rh at 2.63 to 2.87 Å, 3 Ga at 3.07 Å and 3 Sc at 3.20 Å", "Rh1": "5 Sc (1 at 2.66, 3 at 2.69 and 1 at 2.76 Å), 3 Ga at 2.71 Å and 6 Rh (3 at 3.13 and 3 at 3.14 Å)", "Rh2": "4 Sc (1 at 2.63 and 3 at 2.70 Å), 4 Ga (1 at 2.65 and 3 at 2.72 Å) and 6 Rh (3 at 3.09 and 3 at 3.13 Å)", "Rh3": "1 Ga at 2.69 Å, 7 Sc (3 at 2.73, 3 at 2.74 and 1 at 2.87 Å) and 6 Rh (3 at 3.14 and 3 at 3.18 Å)", "Ga": "8 Rh at 2.65 to 2.72 Å and 6 Sc (3 at 3.07 and 3 at 3.12 Å)"}, "lowest_mixture_of_other_formulas": [{"formula": "ScRh2Ga", "space_group": "Fm-3m", "share_of_atoms": 0.667, "formation_energy_eV_per_atom": -1.038, "structure_is_from": "the Materials Project"}, {"formula": "ScRh", "space_group": "Pm-3m", "share_of_atoms": 0.333, "formation_energy_eV_per_atom": -1.075, "structure_is_from": "the Materials Project"}], "energy_above_that_mixture_meV_per_atom": 15}, "structure": {"cell": {"a": 4.432, "c": 10.838}, "sites": [["Sc", "1a", 0, 0, 0], ["Sc", "1b", 0, 0, 0.5], ["Sc", "2d", "1/3", "2/3", 0.178], ["Rh", "2c", 0, 0, 0.2543], ["Rh", "2d", "1/3", "2/3", 0.4203], ["Rh", "2d", "1/3", "2/3", 0.9132], ["Ga", "2d", "1/3", "2/3", 0.6648]], "relaxed_in": "r²SCAN", "before_relaxation": {"source": "a calculated one from the Alexandria database", "space_group": "P-3m1", "cell": {"a": 4.459, "c": 10.949}, "sites": [["Sc", "1a", 0, 0, 0], ["Sc", "1b", 0, 0, 0.5], ["Sc", "2d", "1/3", "2/3", 0.1771], ["Rh", "2c", 0, 0, 0.2539], ["Rh", "2d", "1/3", "2/3", 0.4199], ["Rh", "2d", "1/3", "2/3", 0.9138], ["Ga", "2d", "1/3", "2/3", 0.6649]]}}, "notes_on_the_results": {"notes": ["The relaxed crystal is itself among the listed phases, one from Alexandria.", "No lower state came from starting with parallel spins.", "It has no gap, as the valence and conduction bands overlap, by at least 0.34 eV."]}, "run_times": {"relaxation_and_ground_state": ["The learned potential PET-MAD, first guess at the structure, which DFT may not use (12 atoms): 20 s on 4 vCPUs (AMD EPYC).", "r²SCAN single point, 5 runs (12 atoms): from 7 s (75 k-points, spin-polarised) to 26 s (243 k-points, spin-polarised, light settings) on 4 vCPUs, summing to 70 s.", "r²SCAN relaxation (12 atoms, 243 k-points, 4 steps): 8 s on 16 vCPUs (Intel Xeon).", "r²SCAN single point with band energies, 2 runs (12 atoms, 243 k-points): 6 s (bands at 139 k-points) and 25 s (bands at 451 k-points) on 16 vCPUs.", "r²SCAN single point with band energies, 2 runs (12 atoms, 243 k-points): 10 s (bands at 18 k-points) and 23 s (bands at 46 k-points) on 4 vCPUs.", "Together these used 19 vCPU-minutes."]}}